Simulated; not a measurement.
{"formula": "BaGeS3", "space_group": "P2_1/c", "property": "relaxed structure and formation energy", "method": {"name": "r²SCAN+rVV10", "program": "dft"}, "notes": ["A learned potential took the relaxation's first steps, and DFT finished it. No distortion of lower symmetry was looked for, except any that an order of spins or orbitals brings, so the crystal may be unstable against one.", "The hull is built from a list of measured and predicted phases of these elements, in the same method. Most of those were relaxed by a learned potential and then loosely by DFT, which in a few left the potential's cell as it was.", "A label such as S1 counts that element's sites, in the structure's order.", "A crystal with this formula and space group has been made, but this one began from another, predicted structure, and needn't have the same arrangement of atoms.", "The formation energy is relative to bcc Ba, diamond Ge and orthorhombic S₈.", "The gap in r²SCAN+rVV10 is typically 20 to 30% too narrow, by our tests."], "structure": {"cell": {"a": 7.46, "b": 10.92, "c": 6.703, "beta": 105.8}, "sites": [["Ba", "4e", 0.1849, 0.0826, 0.3262], ["Ge", "4e", 0.301, 0.694, 0.4599], ["S", "4e", 0.0585, 0.6866, 0.8859], ["S", "4e", 0.2358, 0.5042, 0.3892], ["S", "4e", 0.4962, 0.7209, 0.7889]], "relaxed_in": "r²SCAN+rVV10", "before_relaxation": {"source": "a calculated one from the Open Quantum Materials Database", "space_group": "P2_1/c", "cell": {"a": 7.592, "b": 10.935, "c": 6.864, "beta": 106.09}, "sites": [["Ba", "4e", 0.1772, 0.0883, 0.3186], ["Ge", "4e", 0.304, 0.6957, 0.4683], ["S", "4e", 0.0642, 0.6823, 0.8936], ["S", "4e", 0.2342, 0.505, 0.4], ["S", "4e", 0.4981, 0.7232, 0.795]]}}, "values": {"formation_energy_eV_per_atom": -1.317, "energy_above_hull_meV_per_atom": 34, "cohesive_energy_eV_per_atom": 4.42, "band_gap_eV": 1.94, "gap_is_direct": true, "least_direct_gap_eV": 1.94, "density_g_per_cm3": 3.87, "volume_Å3_per_atom": 26.27, "magnetic_order": "none", "dimensions_of_bonding": 3, "is_polar": false, "nearest_neighbours_Å": {"Ge–S": 2.15, "Ba–S": 3.15}, "neighbours": {"Ba": "9 S at 3.15 to 4.09 Å and 1 Ge at 3.81 Å [2 more S at 4.63 to 4.76 Å]", "Ge": "4 S at 2.15 to 2.31 Å [GeS₄ tetrahedron, angles 96 to 115°]", "S1": "1 Ge at 2.18 Å and 3 Ba (1 at 3.15 and 2 at 3.20 Å)", "S2": "1 Ge at 2.15 Å and 3 Ba (1 at 3.19, 1 at 3.20 and 1 at 3.81 Å)", "S3": "2 Ge at 2.28 and 2.31 Å (102° apart) and 3 Ba (1 at 3.35, 1 at 3.44 and 1 at 4.09 Å)"}, "shortest_distances_of_other_pairs_Å": {"Ge–Ge": 3.57}, "lowest_mixture_of_other_formulas": [{"formula": "BaGe2S5", "space_group": "Fd-3m", "share_of_atoms": 0.533, "formation_energy_eV_per_atom": -1.003, "structure_is_from": "the Materials Project"}, {"formula": "Ba2GeS4", "space_group": "P2_1/m", "share_of_atoms": 0.467, "formation_energy_eV_per_atom": -1.738, "structure_is_by_analogy": true}], "energy_above_that_mixture_meV_per_atom": 29}, "measured": ["Measured on BaGeS3 (orthorhombic): density 3.83 g/cm³ (calculated from X-ray cell).", "Measured on BaGeS3 (orthorhombic): density 3.8 g/cm³."], "notes_on_the_results": {"notes": ["Through its 9 S, Ba shares a face with 1 Ba, edges with 4 Ba and 4 Ge, and corners with 6 Ba and 4 Ge. Through its 4 S, Ge shares edges with 4 Ba, and corners with 4 Ba and 2 Ge (Ge–S–Ge 102°).", "The crystal lies 34 meV per atom above another structure of this formula, one from the Materials Project in space group P2_1/c too but with its atoms arranged differently. That structure has a formation energy of −1.350 eV per atom and 26.6 Å³ per atom, and is listed with 40 atoms in its primitive cell. On its own mesh of k-points, that structure's gap is 2.8 eV in r²SCAN+rVV10.", "The Ba₂GeS₄ in the mixture lies 16 meV per atom below a measured form, which is in space group Pnma (COD 1538526).", "No moments survive from a start with parallel spins.", "The band gap is direct, at Γ."], "on_the_method": {"known_error": "On compounds with a large volume per atom in our tests, it missed measured formation enthalpies by 0.06 eV per atom and volumes by 1.7% on average. Its competing phases and elements may have used any of our builds. Put on one zero, their energies agreed within 0.13 meV per atom in nine of ten, but about one magnetic run in fifty ended in another state."}}, "run_times": {"relaxation_and_ground_state": ["The learned potential PET-MAD, first guess at the structure, which DFT may not use (20 atoms): 13 s on 4 vCPUs (AMD EPYC).", "r²SCAN+rVV10 single point, 2 runs (20 atoms): 9 s (20 k-points, spin-polarised) and 12 s (90 k-points) on 16 vCPUs (AMD EPYC).", "r²SCAN+rVV10 relaxation (20 atoms, 20 k-points, 9 steps): 17 s on 16 vCPUs (AMD EPYC).", "r²SCAN+rVV10 single point with band energies (20 atoms, 20 k-points, bands at 69 k-points): 18 s on 16 vCPUs (AMD EPYC).", "r²SCAN+rVV10 single point with band energies (20 atoms, 20 k-points, bands at 5 k-points): 14 s on 4 vCPUs (AMD EPYC).", "Together these used 17 vCPU-minutes."]}}